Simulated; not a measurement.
{"formula": "YScMg2Au4", "space_group": "R-3m", "property": "plasma frequency and Fermi velocity", "method": {"name": "r²SCAN", "program": "The DFT code and BoltzTraP2 26.3.1", "known_error": "In our tests on 28 metals, its plasma frequencies missed the measured ones by 13% in the median and were mostly too high, most of all in the magnets Fe and FeSn, at 1.7 and 2.6 times the measured."}, "notes": ["BoltzTraP2 interpolated the bands from 2480 irreducible k-points. The sums over the Fermi surface are at 300 K, without spin–orbit coupling. The plasma frequency is Drude's, unscreened. All electrons are taken to have one mean free path λ, which isn't calculated. Correlations that make electrons heavier are left out."], "values": {"plasma_frequency_eV": 5.73, "rms_fermi_velocity_1e5_m_per_s": 7.27, "resistivity_times_mean_free_path_1e-16_ohm_m2": 11.6, "lowest_plasma_frequency_eV": 5.46, "highest_plasma_frequency_eV": 5.87, "resistivity_times_mean_free_path_along_best_axis_1e-16_ohm_m2": 11.0, "resistivity_times_mean_free_path_along_worst_axis_1e-16_ohm_m2": 12.9}, "structure": {"cell": {"a": 4.742, "c": 23.989}, "sites": [["Y", "3a", 0, 0, 0], ["Sc", "3b", 0, 0, 0.5], ["Mg", "6c", 0, 0, 0.2469], ["Au", "6c", 0, 0, 0.1275], ["Au", "6c", 0, 0, 0.3835]], "relaxed_in": "r²SCAN", "starting_structure": "a calculated one from the Alexandria database"}, "ground_state": {"method": "r²SCAN", "program": "dft", "energy_above_hull_meV_per_atom": 6, "magnetic_order": "none"}, "notes_on_the_results": {"notes": ["The plasma frequency is 5.87 eV in the ab plane and 5.46 along c, with a root mean square of 5.73. On their own k-mesh, these sums have 0.46 states per eV and atom at the Fermi level.", "The resistivity times λ is 11.0 × 10⁻¹⁶ Ω m² in the ab plane and 12.9 along c, with a harmonic mean of 11.6."]}, "run_times": {"this_property": ["r²SCAN single point with band energies (8 atoms, 338 k-points, bands at 58 k-points): 14 s on 4 vCPUs (AMD EPYC).", "r²SCAN single point with band energies, 9 runs (8 atoms, 338 k-points): from 8 s (bands at 144 k-points) to 25 s (bands at 1,030 k-points) on 16 vCPUs (AMD EPYC), summing to 2.5 min.", "BoltzTraP2, band interpolation and Boltzmann transport, 5 runs (8 atoms, 5 bands): from 9 s (58 irreducible k-points) to 43 s (2,480 irreducible k-points) on 4 vCPUs (AMD EPYC), summing to 95 s.", "Together these used 48 vCPU-minutes."]}}